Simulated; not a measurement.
{"formula": "AuRhSnS3", "space_group": "Cmcm", "property": "phonon spectrum", "method": {"name": "harmonic phonons by finite displacements in r²SCAN", "program": "Our DFT code for the forces and phonopy 4.13 for the interpolation, with our own scripts for the force constants and sums", "known_error": "In our tests of r²SCAN, 11 of 136 crystals with a measured structure had an imaginary mode, and in 7 crystals whose lowest mode was at 20i to 73i cm⁻¹, VASP's lay within 9 cm⁻¹ of it."}, "notes": ["The electrons are smeared by 0.15 eV, which weakens any anomaly that comes from the Fermi surface.", "The zone's boundary is listed only where a wave doubles the cell.", "The k-points can move a metal's low modes far: in our tests a denser mesh raised one by half in one metal, and made a large imaginary one real in another.", "A negative frequency is an imaginary one.", "Wavevectors q are in the reciprocal axes of the conventional cell. After ≡ comes the shortest equivalent one.", "The values leave out spin–orbit coupling."], "caution": "Some of these results are doubtful; see the notes after them.", "values": {"has_imaginary_modes": null, "highest_frequency_cm-1": 389, "optical_frequencies_at_gamma_cm-1": [30, 47, 56, 57, 67, 82, 89, 102, 102, 104, 110, 136, 142, 147, 194, 236, 248, 254, 265, 269, 270, 277, 280, 301, 303, 314, 318, 325, 339, 346, 348, 356, 389], "frequencies_at_zone_boundary_cm-1": {"q = (1, 0, 1/2) ≡ (0, 1, 1/2)": [16, 16, 27, 27, 58, 58, 73, 73, 89, 89, 90, 90, 119, 119, 129, 129, 168, 168, 243, 243, 253, 253, 271, 271, 282, 282, 293, 293, 318, 318, 334, 334, 344, 344, 370, 370], "q = (1, 0, 0) ≡ (0, 1, 0)": [18, 29, 30, 44, 57, 57, 59, 63, 83, 86, 90, 102, 103, 111, 119, 144, 145, 185, 236, 248, 249, 260, 268, 274, 276, 284, 286, 301, 321, 322, 323, 341, 347, 347, 360, 388], "q = (1/2, 1/2, 0)": [26, 28, 57, 59, 70, 73, 91, 92, 93, 123, 125, 129, 132, 152, 176, 192, 200, 219, 246, 250, 261, 268, 271, 283, 285, 290, 295, 299, 308, 311, 324, 332, 340, 341, 352, 374], "q = (1/2, 1/2, 1/2)": [27, 27, 62, 62, 67, 67, 90, 90, 107, 107, 126, 126, 152, 152, 185, 185, 209, 209, 246, 246, 261, 261, 284, 284, 284, 284, 295, 295, 321, 321, 327, 327, 342, 342, 349, 349], "q = (0, 0, 1/2)": [29, 29, 39, 39, 57, 57, 60, 60, 72, 72, 101, 101, 122, 122, 130, 130, 175, 175, 244, 244, 255, 255, 268, 268, 282, 282, 301, 301, 313, 313, 332, 332, 346, 346, 370, 370]}, "dispersion_cm-1": {"(ζ, 0, 0)": {"ζ = 0": [0, 0, 0, 30, 47, 56, 57, 67, 82, 89, 102, 102, 104, 110, 136, 142, 147, 194, 236, 249, 254, 265, 269, 270, 277, 280, 301, 303, 314, 318, 325, 339, 346, 348, 356, 389], "ζ = 1/2*": [26, 27, 57, 59, 71, 73, 91, 92, 94, 121, 126, 129, 132, 153, 176, 193, 200, 219, 246, 250, 261, 268, 271, 282, 285, 290, 295, 299, 308, 311, 324, 332, 339, 343, 351, 374], "ζ = 3/4*": [-15, 29, 46, 58, 64, 64, 79, 81, 95, 107, 120, 126, 126, 137, 152, 157, 173, 187, 253, 256, 258, 261, 267, 274, 281, 290, 292, 296, 311, 319, 329, 333, 339, 348, 349, 380], "ζ = 1": [18, 29, 30, 44, 57, 57, 59, 63, 83, 86, 90, 102, 103, 111, 119, 144, 145, 185, 236, 248, 249, 260, 268, 274, 276, 284, 286, 301, 321, 322, 323, 341, 347, 347, 360, 388]}, "(0, ζ, 0)": {"ζ = 0": [0, 0, 0, 30, 47, 56, 57, 67, 82, 89, 102, 102, 104, 110, 136, 142, 147, 194, 236, 249, 254, 265, 269, 270, 277, 280, 301, 303, 314, 318, 325, 339, 346, 348, 356, 389], "ζ = 1/2*": [12, 21, 32, 37, 50, 53, 56, 64, 82, 91, 96, 103, 103, 111, 127, 143, 147, 189, 236, 248, 252, 264, 268, 268, 277, 284, 296, 301, 318, 319, 325, 340, 347, 348, 358, 389], "ζ = 1": [18, 29, 30, 44, 57, 57, 59, 63, 83, 86, 90, 102, 103, 111, 119, 144, 145, 185, 236, 248, 249, 260, 268, 274, 276, 284, 286, 301, 321, 322, 323, 341, 347, 347, 360, 388]}, "(0, 0, ζ)": {"ζ = 0": [0, 0, 0, 30, 47, 56, 57, 67, 82, 89, 102, 102, 104, 110, 136, 142, 147, 194, 236, 249, 254, 265, 269, 270, 277, 280, 301, 303, 314, 318, 325, 339, 346, 348, 356, 389], "ζ = 1/4*": [19, 21, 31, 40, 50, 56, 57, 63, 76, 83, 102, 102, 111, 117, 133, 136, 159, 188, 239, 247, 254, 264, 266, 269, 280, 281, 300, 302, 310, 317, 329, 337, 343, 353, 357, 383], "ζ = 1/2": [29, 29, 39, 39, 57, 57, 60, 60, 72, 72, 101, 101, 122, 122, 130, 130, 175, 175, 244, 244, 255, 255, 268, 268, 282, 282, 301, 301, 313, 313, 332, 332, 346, 346, 370, 370]}}, "density_of_states": {"bin_width_cm-1": 20, "percent_of_modes": [2, 4, 6, 7, 7, 5, 7, 4, 3, 4, 1, 0, 8, 8, 11, 5, 9, 6, 2, 1], "percent_imaginary": 0.4}, "mean_frequency_cm-1": null, "zero_point_energy_meV_per_atom": null, "vibrational_entropy_J_per_K_mol_atoms": null, "isochoric_heat_capacity_J_per_K_mol_atoms": null}, "structure": {"cell": {"a": 3.596, "b": 14.917, "c": 9.133}, "sites": [["Au", "4c", 0, 0.3077, 0.25], ["Rh", "4a", 0, 0, 0], ["Sn", "4c", 0, 0.6686, 0.25], ["S", "4c", 0, 0.0435, 0.25], ["S", "8f", 0, 0.3953, 0.0249]], "relaxed_in": "r²SCAN", "starting_structure": "a calculated one from the Open Quantum Materials Database"}, "ground_state": {"method": "r²SCAN", "program": "our DFT code", "energy_above_hull_meV_per_atom": 88, "magnetic_order": "none"}, "notes_on_the_results": {"notes": ["The force constants are from frozen waves at 6 distinct wavevectors, on a superlattice that is at least 7 Å across. The softest waves were calculated again with more k-points. One more wave was calculated, where the interpolation was imaginary.", "It isn't settled whether any mode is imaginary. The lowest calculated mode is 10i cm⁻¹ at q = (1/5, 1, 1/5). That mode's stiffness is within the calculation's noise of zero. It has 46% of its kinetic energy on Au, 29% on Sn, 13% on S and 11% on Rh.", "The sums over the modes don't count as values, since they need every mode to be real, which is in doubt. With every imaginary mode, which is 0.4% of all, taken as a real one of the same size, the sums over the zone give a mean frequency of 201 cm⁻¹, a zero-point energy of 37.4 meV per atom, and at 298 K an entropy of 32.9 and a heat capacity of 22.6 J/(K·mol of atoms). The lowest gap in the spectrum runs from 219 to 236 cm⁻¹.", "The dispersion's lines are in the reciprocal axes of the conventional cell, and run from Γ up to the wave that doubles the primitive cell. A point with * is interpolated, which is least sure for the lowest branches, and can make a real mode imaginary. On a superlattice under 10 Å across, a low mode with * can be off by half or more, as one was in our test of HfVGe. A mode with * that lies below the lowest calculated one may be the interpolation's own error. Here the interpolation may well make the lowest modes too soft."]}, "run_times": {"this_property": ["Our DFT code, r²SCAN single point (12 atoms, 320 k-points): 29 s on 4 vCPUs (Intel Xeon).", "Our DFT code, r²SCAN single point, 78 runs: from 20 s (12 atoms, 320 k-points) to 4.8 min (24 atoms, 432 k-points) on 16 vCPUs, summing to 2.1 h.", "phonopy, phonon spectrum and thermal properties from given force constants (12 atoms): 2 s on 4 vCPUs (AMD EPYC).", "phonopy, phonon density of states from given force constants (12 atoms): 2 s on 4 vCPUs (AMD EPYC).", "phonopy, phonon dispersion from given force constants (12 atoms): 2 s on 4 vCPUs (AMD EPYC).", "Together these used 34 vCPU-hours."]}}